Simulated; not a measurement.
{"formula": "Rb2CaCl3F", "space_group": "Immm", "property": "relaxed structure and formation energy", "method": {"name": "r²SCAN+rVV10", "program": "dft"}, "notes": ["A learned potential took the relaxation's first steps, and DFT finished it. No distortion of lower symmetry was looked for, except any that an order of spins or orbitals brings, so the crystal may be unstable against one.", "The hull is built from a list of measured and predicted phases of these elements, in the same method. Most of those were relaxed by a learned potential and then loosely by DFT, which in a few left the potential's cell as it was.", "A label such as Cl1 counts that element's sites, in the structure's order.", "The formation energy is relative to bcc Rb, fcc Ca, Cl₂ molecules and F₂ molecules.", "Our list of phases has no other structure of this formula, so none was compared.", "The gap of a halide in r²SCAN+rVV10 is typically 25 to 35% too narrow, by our tests."], "values": {"formation_energy_eV_per_atom": -2.807, "energy_above_hull_meV_per_atom": 41, "cohesive_energy_eV_per_atom": 4.05, "band_gap_eV": 5.8, "gap_is_direct": true, "least_direct_gap_eV": 5.8, "density_g_per_cm3": 2.83, "volume_Å3_per_atom": 28.2, "magnetic_order": "none", "dimensions_of_bonding": 3, "is_polar": false, "nearest_neighbours_Å": {"Ca–F": 2.18, "Ca–Cl": 2.67, "Rb–Cl": 3.23}, "neighbours": {"Rb": "7 Cl (1 at 3.23, 2 at 3.31 and 4 at 3.46 Å) and 2 F at 3.65 Å", "Ca": "2 F at 2.18 Å (180° apart) and 4 Cl (2 at 2.67 and 2 at 2.76 Å) [CaF₂Cl₄ octahedron]", "Cl1": "2 Ca at 2.67 Å (180° apart) and 4 Rb at 3.31 Å", "Cl2": "1 Ca at 2.76 Å and 5 Rb (1 at 3.23 and 4 at 3.46 Å)", "F": "2 Ca at 2.18 Å (180° apart) and 4 Rb at 3.65 Å"}, "lowest_mixture_of_other_formulas": [{"formula": "Rb4CaCl6", "space_group": "R-3c", "share_of_atoms": 0.786, "formation_energy_eV_per_atom": -2.455, "structure_is_from": "Alexandria"}, {"formula": "CaF2", "space_group": "Fm-3m", "share_of_atoms": 0.214, "formation_energy_eV_per_atom": -4.289, "structure_is_from": "the Materials Project"}], "energy_above_that_mixture_meV_per_atom": 41}, "structure": {"cell": {"a": 4.363, "b": 5.334, "c": 16.964}, "sites": [["Rb", "4i", 0, 0, 0.3529], ["Ca", "2a", 0, 0, 0], ["Cl", "2d", 0.5, 0, 0.5], ["Cl", "4i", 0, 0, 0.1627], ["F", "2b", 0, 0.5, 0.5]], "relaxed_in": "r²SCAN+rVV10", "before_relaxation": {"source": "a calculated one from the Alexandria database", "space_group": "Immm", "cell": {"a": 4.438, "b": 5.451, "c": 17.32}, "sites": [["Rb", "4i", 0, 0, 0.3522], ["Ca", "2a", 0, 0, 0], ["Cl", "2d", 0.5, 0, 0.5], ["Cl", "4i", 0, 0, 0.1619], ["F", "2b", 0, 0.5, 0.5]]}}, "notes_on_the_results": {"notes": ["Through its 4 Cl and 2 F, Ca shares corners with 4 Ca (Ca–F/Cl–Ca 180°). That count leaves out Rb.", "No moments survive from a start with parallel spins.", "The band gap is direct, at Γ."], "on_the_method": {"known_error": "On compounds with a large volume per atom in our tests, it missed measured formation enthalpies by 0.06 eV per atom and volumes by 1.7% on average. Its competing phases and elements may have used any of our builds. Put on one zero, their energies agreed within 0.13 meV per atom in nine of ten, but about one magnetic run in fifty ended in another state."}}, "run_times": {"relaxation_and_ground_state": ["The learned potential PET-MAD, first guess at the structure, which DFT may not use (7 atoms): 13 s on 4 vCPUs (AMD EPYC).", "r²SCAN+rVV10 single point, 2 runs (7 atoms): 15 s (64 k-points, spin-polarised) and 19 s (240 k-points) on 4 vCPUs (Intel Xeon).", "r²SCAN+rVV10 relaxation (7 atoms, 64 k-points, 5 steps): 10 s on 4 vCPUs (Intel Xeon).", "r²SCAN+rVV10 single point with band energies, 2 runs (7 atoms, 64 k-points): 11 s (bands at 4 k-points) and 19 s (bands at 59 k-points) on 4 vCPUs (Intel Xeon).", "Together these used 5.8 vCPU-minutes."]}}